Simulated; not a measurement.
{"formula": "Th2TiN4", "space_group": "Cmce", "property": "relaxed structure and formation energy", "method": {"name": "r²SCAN", "program": "our DFT code", "known_error": "On compounds other than oxides and halides in our tests, it missed measured formation enthalpies by 0.06 eV per atom and volumes by 1.6% on average. Its competing phases and elements may have used any of our builds. Put on one zero, their energies agreed within 0.13 meV per atom in nine of ten, but about one magnetic run in fifty ended in another state."}, "notes": ["A learned potential took the relaxation's first steps, and DFT finished it. No distortion of lower symmetry was looked for, except any that an order of spins or orbitals brings, so the crystal may be unstable against one.", "The values with spin–orbit coupling rest on a further run, with no atom moved. All the others leave it out. In our tests on ThN and ThTe, the coupling raised the formation energy by 0.01 eV per atom in our DFT code, but by 0.06 and 0.03 in VASP.", "The hull is built from a list of measured and predicted phases of these elements, in the same method. Most of those were relaxed by a learned potential and then loosely by DFT, which in a few left the potential's cell as it was.", "In our tests the cohesive energies of 22 transition metals missed by 0.4 eV per atom on average, and a compound carries its elements' errors in proportion.", "In our tests the cohesive energies of Th to Cm missed by up to 1 eV per atom.", "A label such as N1 counts that element's sites, in the structure's order.", "The formation energy is relative to fcc Th, ω-Ti (lower in r²SCAN than its usual form) and N₂ molecules.", "Our list of phases has no other structure of this formula, so none was compared.", "Thorium has no stable isotope, so this crystal is radioactive."], "caution": "Some of these results are doubtful; see the notes after them.", "structure": {"cell": {"a": 5.552, "b": 12.429, "c": 5.642}, "sites": [["Th", "8f", 0, 0.141, 0.4872], ["Ti", "4a", 0, 0, 0], ["N", "8e", 0.25, 0.4837, 0.25], ["N", "8f", 0, 0.1746, 0.0609]], "relaxed_in": "r²SCAN", "before_relaxation": {"source": "a calculated one from the Alexandria database", "space_group": "Cmce", "cell": {"a": 5.567, "b": 12.434, "c": 5.677}, "sites": [["Th", "8f", 0, 0.1409, 0.4864], ["Ti", "4a", 0, 0, 0], ["N", "8e", 0.25, 0.4828, 0.25], ["N", "8f", 0, 0.1751, 0.064]]}}, "values": {"formation_energy_eV_per_atom": -1.843, "energy_above_hull_meV_per_atom": 0, "cohesive_energy_eV_per_atom": 6.95, "band_gap_eV": 0.58, "gap_is_direct": true, "least_direct_gap_eV": 0.58, "density_g_per_cm3": 9.69, "volume_Å3_per_atom": 13.9, "magnetic_order": "none", "formation_energy_with_spin_orbit_eV_per_atom": -1.841, "band_gap_with_spin_orbit_eV": 0.51, "least_direct_gap_with_spin_orbit_eV": 0.51, "dimensions_of_bonding": 3, "is_polar": false, "nearest_neighbours_Å": {"Ti–N": 1.99, "Th–N": 2.33}, "neighbours": {"Th": "8 N at 2.33 to 2.82 Å, 4 Ti (1 at 3.26, 2 at 3.28 and 1 at 3.38 Å) and 7 Th at 3.51 to 3.91 Å [1 more N at 3.26 Å]", "Ti": "6 N (4 at 1.99 and 2 at 2.20 Å) and 8 Th (2 at 3.26, 4 at 3.28 and 2 at 3.38 Å) [TiN₆ octahedron, uneven bonds]", "N1": "2 Ti at 1.99 Å (168° apart) and 4 Th (2 at 2.55 and 2 at 2.75 Å)", "N2": "1 Ti at 2.20 Å and 4 Th (1 at 2.33, 1 at 2.44 and 2 at 2.82 Å)"}, "shortest_distances_of_other_pairs_Å": {"Ti–Ti": 3.96}, "lowest_mixture_of_other_formulas": [{"formula": "Th3N4", "space_group": "R-3m", "share_of_atoms": 0.667, "formation_energy_eV_per_atom": -1.84, "structure_is_from": "the Materials Project"}, {"formula": "Ti8N9", "space_group": "P-1", "share_of_atoms": 0.304, "formation_energy_eV_per_atom": -1.872, "structure_is_from": "our own calculations"}, {"formula": "N2", "space_group": "Pa-3", "share_of_atoms": 0.03, "formation_energy_eV_per_atom": -0.016, "structure_is_from": "the Materials Project"}], "energy_above_that_mixture_meV_per_atom": -48}, "notes_on_the_results": {"notes": ["With a gap as narrow as this crystal's, r²SCAN can put the wrong valley lowest, as it does in Ge.", "Through its 8 N, Th shares faces with 3 Th and 3 Ti, edges with 2 Th and 1 Ti, and corners with 10 Th and 1 Ti. Through its 6 N, Ti shares faces with 6 Th, edges with 2 Th, and corners with 2 Th and 4 Ti (Ti–N–Ti 168°).", "The relaxed crystal is itself among the listed phases, one from Alexandria.", "No moments survive from a start with parallel spins.", "The band gap is direct, at the zone-boundary point k = (0, 1, 0). Here k is in the reciprocal axes of the conventional cell.", "At its size, the gap in r²SCAN is typically 20 to 40% too narrow, by our tests, and can be under half the real one."]}, "run_times": {"relaxation_and_ground_state": ["The learned potential PET-MAD, first guess at the structure, which DFT may not use (14 atoms): 16 s on 4 vCPUs (AMD EPYC).", "Our DFT code, r²SCAN single point, 3 runs (14 atoms): from 12 s (48 k-points, spin-polarised) to 19 s (288 k-points) on 4 vCPUs (Intel Xeon), summing to 48 s.", "Our DFT code, r²SCAN single point (14 atoms, 200 k-points): 3 s on one H100 GPU.", "Our DFT code, r²SCAN relaxation (14 atoms, 120 k-points, 7 steps): 18 s on 4 vCPUs (AMD EPYC 9R45).", "Our DFT code, r²SCAN single point with band energies, 2 runs (14 atoms, 120 k-points): 8 s (bands at 4 k-points) and 54 s (bands at 127 k-points) on 4 vCPUs.", "Our DFT code, r²SCAN+SOC single point with band energies (14 atoms, 72 k-points, bands at 9 k-points): 23 s on 4 vCPUs (Intel Xeon 6975P-C).", "Together these used 11 vCPU-minutes and 3 s of an H100."]}}